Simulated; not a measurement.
{"film": "amorphous In–Ga–Zn oxide (In:Ga:Zn = 3:2:1)", "defect": "one added H", "method": "Plane-wave PAW DFT in VASP 6.6.1, with the potentials In_d, Ga_d_GW, Zn, O and H, at 450 eV, in a periodic amorphous cell of about 72 metal atoms, made self-consistent at the one k-point (¼, ¼, ¼). Each run begins with a rough one in PBEsol, which in a charged cell gives a BRMIX warning, as it starts from neutral atoms. Every run is a single point at a structure that r²SCAN relaxed in our DFT code, in a cell that a learned potential had quenched. A defect's structure is a minimum from a search about one site. It needn't be the lowest there, nor its charge the stable one. The cell has one defect for about 100 O, and a uniform background cancels any charge. Its O are matched to the perfect film's by the least movement, which also names any vacant site, and a distance from the defect is from the nearest of that site and its H. r²SCAN and LAK are meta-GGAs, and HSE06 is a screened hybrid. A quadrupole coupling, as NMR sees it, is C_Q = eQV_zz/h, where V_zz is the largest principal value in size of the electric field gradient at the nucleus, with the atoms at rest and no spin. η is that tensor's asymmetry, from 0 to 1, and near 1 the sign of C_Q means little. Q is 2.85783 for ²H, −25.58 for ¹⁷O, 772 for ¹¹⁵In, 107 for ⁷¹Ga and 122 for ⁶⁷Zn, in mb (Pyykkö, Mol. Phys. 116, 1328, 2018), the last good to 8%. The cores are frozen, so their polarisation is left out. The atoms described are any H, any hydroxyl's O, the nearest metal to any H on metal and, where electrons are trapped, the nearby metal or pair of metals whose spheres gain most s electrons in r²SCAN. Beside an H, those must also match the metals that hold the electrons in our DFT code. If that leaves no O or no metal, the most changed one is added, which is that within 4 Å whose 1s level the defect moves most, up or down. In, Ga and Zn count as bonded to O within 2.65, 2.35 and 2.5 Å, and to H within 2.45, 2.2 and 2.25, and H to O within 1.3.", "film's_making": "The film is modelled by 8 cubic, periodic and stoichiometric cells of 174 atoms, with no surface and no hydrogen of their own. A learned potential cooled each from a melt, at 10 K/ps from 1,900 to 700 K, at no pressure. r²SCAN relaxed the cells to zero pressure, though a cube keeps a shear stress of about 1 GPa, and aged them: it put a vacancy (neutral, and +2) or a proton at each O, or a hydride beside each metal atom, relaxed, undid that and relaxed again, and kept any form that was over 0.04 eV lower with no O–O or metal–metal bond. A wider search can still find lower ones. A sputtered or ALD film isn't made so, and its structure may differ.", "known_errors": "Against PySCF's r²SCAN with all electrons in 11 small molecules, the gradients at In, Ga and Zn were on average 10 to 12% too small with the usual potentials, and 2 to 4% with semicore ones, which free the next s and p shells. With either they were about 4% too small at O, and 3% too large at H. In four cells of amorphous InGaZnO₄, semicore potentials raised In's by 10%, Ga's by 9% and Zn's by 4%. No value here is corrected for that. In five defects' cells with the usual potentials, a cutoff of 600 eV or four k-points moved an element's in r²SCAN by under 1% on average. No larger cell was tried, and no second code has repeated a film.", "lab_check": "Against seven measured couplings of Zn, Ga and O in crystalline oxides and hydroxides, r²SCAN's median miss was 20%, which misses our bar of 15%, LAK's 20% and HSE06's 18%. r²SCAN's were 20 to 26% too small at three Ga, 43% at the one Zn, and up to 17% too large at three O. With semicore potentials, which we tried afterwards, its median miss was 18%. We found none at In or H, or in a film.", "series": "Quadrupole couplings: added H atoms in amorphous In–Ga–Zn oxide (In:Ga:Zn = 3:2:1)", "cell": {"name": "cell 4, site 167", "atoms_with_no_defect": "In36 Ga24 Zn12 O102", "side_Å": 13.03, "film's_density_g/cm³": 6.15}, "charge": "+1", "hydrogen_is": "a hydroxyl", "atoms_within_4_Å_of_the_defect_or_described_below,_by_their_numbers_in_this_cell,_xyz_in_Å": "H 174: 0.00 0.00 0.00; O 121: -0.55 -0.13 0.80; O 80: 0.87 -0.14 -1.50; Zn 63: -2.39 -0.38 0.22; Ga 59: 0.10 -1.80 -1.66; Zn 65: 0.35 0.04 2.49; O 138: 0.82 2.62 0.13; O 90: -1.75 -1.66 -1.45; In 26: 2.35 1.49 -0.88; O 159: -1.58 1.43 -2.11; O 155: 1.18 -2.78 -0.50; In 21: -1.07 2.86 -0.65; In 19: 0.23 0.96 -3.20; O 133: 1.90 1.29 2.45; O 167: -2.64 2.21 0.65; O 74: 3.48 -0.49 0.02; In 28: 2.61 -2.26 0.98; Ga 56: 1.24 2.88 1.89; O 91: 1.48 2.41 -2.55; O 129: -1.16 0.38 3.70; O 169: 0.99 -1.49 3.56", "nuclei": [{"nucleus": "²H of atom 174", "is": "a hydroxyl's H", "neighbours_(and_how_many_O_each_metal_has)": "nearest O at 0.983 and 1.74 Å; its O has Zn at 1.93 Å (4 O), Zn at 1.94 Å (4 O)", "C_Q_MHz": {"r²SCAN": 0.231, "LAK": 0.229, "HSE06": 0.232}, "η": {"r²SCAN": 0.09, "LAK": 0.09, "HSE06": 0.09}}, {"nucleus": "¹⁷O of atom 121", "is": "a hydroxyl's O", "neighbours_(and_how_many_O_each_metal_has)": "Zn at 1.93 Å (4 O), Zn at 1.94 Å (4 O); H at 0.983 Å", "from_the_defect_Å": 0.98, "in_the_perfect_film": "Ga at 1.84 Å (4 O), Zn at 1.91 Å (4 O), Zn at 1.92 Å (5 O)", "moved_from_there_Å": 0.28, "in_the_perfect_film_in_r²SCAN": {"C_Q_MHz": 5.3, "η": 0.34}, "C_Q_MHz": {"r²SCAN": 6.69, "LAK": 6.45, "HSE06": 6.81}, "η": {"r²SCAN": 0.47, "LAK": 0.58, "HSE06": 0.48}}, {"nucleus": "⁷¹Ga of atom 59", "is": "the most changed metal within 4 Å", "neighbours": "O at 1.84, 1.87, 1.87 and 1.92 Å; nearest metal In at 3.17 Å", "from_the_defect_Å": 2.46, "in_the_perfect_film": "O at 1.82, 1.84, 1.86 and 1.87 Å; nearest metal Zn at 2.87 Å", "moved_from_there_Å": 1.11, "in_the_perfect_film_in_r²SCAN": {"C_Q_MHz": -10.8, "η": 0.65}, "C_Q_MHz": {"r²SCAN": 14.8, "LAK": 14.8, "HSE06": 15.3}, "η": {"r²SCAN": 0.48, "LAK": 0.49, "HSE06": 0.48}}], "other_atoms_within_4_Å": {"columns": "the atom (and its neighbours), its distance from the defect in Å, C_Q in MHz in the perfect film in r²SCAN, the same here in r²SCAN, LAK and HSE06, and η here in r²SCAN", "rows": ["O 80 (In2Ga) 1.74 5.32 5.04 4.75 5.26 0.93", "Zn 63 (4 O, was 5 O) 2.43 -27.3 33.6 34.3 34.0 0.55", "Zn 65 (4 O) 2.52 -15.3 14.1 14.3 14.4 0.85", "O 138 (In2Ga) 2.74 3.27 4.34 3.99 4.58 0.44", "O 90 (InGaZn2) 2.82 3.90 -3.05 -2.90 -3.19 0.81", "In 26 (6 O) 2.92 191 172 169 181 0.60", "O 159 (In3Zn) 3.00 -2.60 -2.38 -2.20 -2.56 0.92", "O 155 (In3Ga) 3.07 2.64 -2.67 -2.51 -2.76 0.51", "In 21 (5 O) 3.12 151 147 145 155 0.30", "In 19 (6 O) 3.35 106 117 116 124 0.41", "O 133 (Ga2Zn) 3.36 5.40 5.19 4.92 5.35 0.16", "O 167 (In2Ga, was In2GaZn) 3.51 3.27 4.02 3.78 4.20 0.28", "O 74 (In3Ga) 3.51 2.06 1.53 -1.54 1.52 1.00", "In 28 (5 O) 3.59 239 283 280 300 0.55", "Ga 56 (4 O) 3.66 -11.3 10.5 10.4 -11.0 0.99", "O 91 (In3) 3.81 4.44 4.70 4.33 4.95 0.54", "O 129 (In2Zn2) 3.90 2.53 2.50 2.34 2.60 0.40", "O 169 (In2Zn) 3.98 4.49 4.34 4.03 4.61 0.32"]}, "run_times": ["r²SCAN ground state, with core levels and field gradients, in VASP, 2 runs (174 to 175 atoms): 516 to 548 s each on 16 vCPUs (AMD EPYC).", "LAK ground state, with core levels and field gradients, in VASP (175 atoms): 743 s on 16 vCPUs (AMD EPYC).", "HSE06 ground state, with core levels and field gradients, in VASP (175 atoms): 3,690 s on 16 vCPUs (AMD EPYC)."]}